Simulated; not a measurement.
{"formula": "Rh4Sn3As", "space_group": "Pm", "property": "optical response and colour of a metal", "method": {"name": "r²SCAN", "program": "dft", "known_error": "In our tests on 21 metals, its reflectance near 633 nm missed the measured one by 4 percentage points in the median, but by 19 to 28 in copper, TiN and AuAl₂, and in an earlier test by 38 in VN."}, "notes": ["The spectrum is that of independent particles, without local fields or spin–orbit coupling. The free electrons' damping isn't calculated, but taken as 0.1 eV. The transitions between bands are smeared by 0.1 eV, and their lifetimes, which would smooth peaks and dips, are left out.", "A reflectance is a flat surface's at normal incidence, and the colour is that of its mirror reflection in daylight. They and ε are means over polarisations. The film is free-standing and has that mean ε, and the sunlight is AM1.5G. The sphere is far smaller than the wavelength, and a value for a range is a mean over photon energy.", "The lowest plasmon is taken as the first energy at which ε₁ rises through zero with an ε₂ under 2, or under 5 if that zero is sharp. The strongest peak of energy loss can lie far higher. Over 8 eV ε₁ often grazes zero, so the plasmon can be many eV wide, and another zero could have counted. Its energy hasn't been tested against measurement."], "values": {"unscreened_plasma_energy_of_free_electrons_eV": 4.03, "least_unscreened_plasma_energy_over_polarisations_eV": 2.38, "polarisation_of_plasmon_and_onset": "in the direction in which the crystal conducts best", "lowest_plasmon_eV": 17.02, "interband_onset_eV": null, "reflectance_percent": {"450 nm": 46, "550 nm": 52, "633 nm": 53, "650 nm": 52}, "permittivity_at_633_nm": {"ε1": 4.3, "ε2": 20}, "interband_ε2": {"0.5 eV": 21, "0.75 eV": 15, "1 eV": 20, "1.25 eV": 26, "1.5 eV": 21, "2 eV": 20, "3 eV": 14, "5 eV": 11}, "colour_CIELAB": {"L*": 77, "a*": 0, "b*": 5, "C*": 5}, "sunlight_absorbed_by_an_opaque_piece_percent": 47, "daylight_through_a_10_nm_film_percent": 26, "width_of_hyperbolic_range_eV": 0.0, "absorption_of_a_small_sphere_in_water_um2_per_um3": {"400 to 700 nm": 14, "700 to 1350 nm": 4.3}, "mean_interband_ε2_from_800_to_2500_nm": 20}, "structure": {"cell": {"a": 5.815, "b": 3.752, "c": 6.54, "beta": 90}, "sites": [["Rh", "1a", 0, 0, 0], ["Rh", "1a", 0.4753, 0, 0.9268], ["Rh", "1b", 0.0033, 0.5, 0.4446], ["Rh", "1b", 0.4865, 0.5, 0.5379], ["Sn", "1a", 0.2958, 0, 0.3075], ["Sn", "1a", 0.7875, 0, 0.6406], ["Sn", "1b", 0.6972, 0.5, 0.1455], ["As", "1b", 0.1938, 0.5, 0.807]], "relaxed_in": "r²SCAN", "starting_structure": "a calculated one from the Open Quantum Materials Database"}, "ground_state": {"method": "r²SCAN", "program": "dft", "energy_above_hull_meV_per_atom": 33, "magnetic_order": "none"}, "notes_on_the_results": {"notes": ["The free electrons' plasma energy is 4.03 eV (5.4 along b, 3.8 along c and 2.4 along a). The plasmon is given for light polarised in the direction in which the crystal conducts best. That polarisation's ε₁ first rises through zero at 0.91 eV, but with an ε₂ of 24 that is too damped to count as a plasmon. The lowest zero that is sharp, or has little loss, is the plasmon at 17.02 eV.", "Up to 8 eV, the mean ε₂ of the transitions between bands has a local peak of 28 at 1.2 eV. For light polarised in the direction in which the crystal conducts best, the ε₂ of the transitions between bands is already over 1 at 0.3 eV, the lowest energy that is looked at, so no onset is given. A clear window, in which it stays under 1 just above the plasmon, is looked for only where the plasmon lies under 5 eV.", "At 633 nm, by axis, ε is −3.2 + 18i along b, 1.6 + 28i at 3° from c and 14 + 15i nearly perpendicular to the bc plane. Depending on the polarisation, the reflectance runs from 45 to 58%, a contrast of 13 points.", "The absorption of a small sphere of it in water has no strong, clear peak between 0.5 and 5 eV, but rises to 43 μm² per μm³ by 5 eV. The sphere's plasmon needs ε₁ near −3.5 and a small ε₂.", "From 1.15 eV to 2.77 eV, ε₁ is negative for one polarisation and positive for another, and that is the widest of several such stretches. But to count as hyperbolic it has to be larger in size than ε₂ in both, and no such range is 0.05 eV wide. Within that stretch it comes nearest at 1.40 eV, where ε is −14 + 26i along b and 18 + 14i at 22° from a."]}, "run_times": {"this_property": ["r²SCAN single point with independent-particle optics (8 atoms, 420 k-points, 210-point k-mesh for the optics, 127 bands, k·p interpolation between the k-points): 2.1 min on 4 vCPUs (AMD EPYC)."]}}